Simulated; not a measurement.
{"formula": "Ba2RhBiN", "space_group": "P4/mmm", "property": "orbital make-up of the electronic states", "method": {"name": "r²SCAN+rVV10, with Löwdin's projections of the states", "program": "our DFT code", "known_error": "In our tests on 61 crystals, our DFT code and VASP agreed within 0.05 eV on a centre and 1 point on a share nine times in ten, but another choice of orbitals often changes a share by 10 to 60% of itself, and typically moves a centre by 0.1 eV, or by 0.3 for an early metal's d and 0.7 for a metal's p."}, "notes": ["Our DFT code projects the states on free atoms' orbitals, made orthogonal by Löwdin's method, and our own script averages over energy, so counts and shares are approximate.", "A shell's centre is the mean energy of the middle 80% of its filled states, over all its element's atoms, and its marks are the means around their 10% and 90% points. Its count includes its share of the bonds, so a formally empty shell has one too.", "What a shell has below the lowest energy that is counted, as in the 2s bands of N, O and F, is left out, so its count can be short.", "Energies are from the Fermi level, and states are counted down to −12 eV, or −17 for Ba 5p and Bi 6s. A shell may have gaps between its marks, so its centre is a mean and needn't be a level. Weight in a distant band can pull a mark far out, and the centre too.", "Densities of states are of both spins, and are converged to about 5%, except beside narrow peaks and in dips. Those at the Fermi level are averaged over about 0.1 eV, so beside a steep edge they take in its tail.", "The rest of the states lies in shells that aren't named, such as most elements' outer s, or in no orbital, as between the atoms. Most metals' empty p shells aren't projected on, so their neighbours' counts and shares take in part of that weight.", "The empty d shell of Ba is projected on for the shares, and not for the counts.", "The d shell of Ba is wide enough to take in part of the neighbours' states, so its weight at the Fermi level can be too high.", "These states are calculated without spin–orbit coupling, which would split Ba 5p and Bi 6p."], "values": {"filled_shells": {"Ba 5p": {"electrons_per_atom": 6.0, "centre_eV": -13.53, "lower_mark_eV": -14.1, "upper_mark_eV": -12.9}, "Rh 4d": {"electrons_per_atom": 7.9, "centre_eV": -2.23, "lower_mark_eV": -5.1, "upper_mark_eV": -0.9}, "Bi 6s": {"electrons_per_atom": 1.8, "centre_eV": -10.11, "lower_mark_eV": -11.4, "upper_mark_eV": -9.5}, "Bi 6p": {"electrons_per_atom": 4.3, "centre_eV": -1.55, "lower_mark_eV": -2.6, "upper_mark_eV": -0.5}, "N 2p": {"electrons_per_atom": 4.1, "centre_eV": -3.88, "lower_mark_eV": -6.1, "upper_mark_eV": -1.3}}, "states_at_the_fermi_level_per_eV_per_atom": 0.39, "mean_states_per_eV_per_atom_in_ranges_from_the_fermi_level": {"−1.5 to 0 eV": 0.71, "−0.3 to 0 eV": 0.36, "0 to 0.3 eV": 0.35, "0 to 1.5 eV": 0.33}, "shares_at_the_fermi_level_percent": {"Bi 6p": 31, "Rh 4d": 30, "N 2p": 17, "Ba 5d": 15, "Bi 6s": 1, "the rest": 6}, "states_at_the_fermi_level_per_eV_per_atom_of_its_element": {"Ba 5d": 0.15, "Rh 4d": 0.58, "Bi 6s": 0.016, "Bi 6p": 0.6, "N 2p": 0.34}}, "structure": {"cell": {"a": 6.082, "c": 3.732}, "sites": [["Ba", "2e", 0, 0.5, 0.5], ["Rh", "1a", 0, 0, 0], ["Bi", "1c", 0.5, 0.5, 0], ["N", "1b", 0, 0, 0.5]], "relaxed_in": "r²SCAN+rVV10", "starting_structure": "a calculated one from the Alexandria database"}, "ground_state": {"method": "r²SCAN+rVV10", "program": "our DFT code", "energy_above_hull_meV_per_atom": 77, "magnetic_order": "none"}, "notes_on_the_results": {"notes": ["Within 1.5 eV of the Fermi level the density of states, per eV and atom and averaged over about 0.1 eV, is highest (1.37) at the lower end of that range. Within 1.5 eV of the Fermi level it is lowest (0.26) at +0.50 eV."]}, "run_times": {"this_property": ["Our DFT code, r²SCAN+rVV10 single point with density of states, 2 runs (5 atoms, 360 k-points, 2,178-point k-mesh for the density of states): 31 to 35 s each on 4 vCPUs (AMD EPYC).", "Of these, the runs added for the analysis of the shells (methods run: r²SCAN+rVV10) used 2.3 vCPU-minutes.", "Of these, the runs added for the analysis of the Fermi level (methods run: r²SCAN+rVV10) used 2.1 vCPU-minutes.", "A calculation may also rest on runs that weren't added for it."]}}